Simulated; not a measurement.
{"formula": "Ta2CSb2", "space_group": "R-3m", "property": "electric field gradients and quadrupole couplings", "method": {"name": "r²SCAN+rVV10", "program": "dft", "known_error": "In our tests on 74 crystals, 83 quadrupole couplings of various elements lay typically 10% from the measured ones, and within 25% four times in five, though small ones can be far off."}, "notes": ["The gradients are for atoms at rest. Vzz is the tensor's principal value of largest size. A coupling is the size of eQVzz/h, for the isotope's tabulated quadrupole moment Q (Stone, IAEA, INDC(NDS)-0833, 2021).", "Spin–orbit coupling is left out, which can move the gradients at and beside Ta and Sb. In our tests it moved some heavy elements' by next to nothing, and Bi's in Bi₂Se₃ by over half."], "caution": "Some of these results are doubtful; see the notes after them.", "structure": {"cell": {"a": 3.238, "c": 32.384}, "sites": [["Ta", "6c", 0, 0, 0.3686], ["C", "3a", 0, 0, 0], ["Sb", "6c", 0, 0, 0.2268]], "relaxed_in": "r²SCAN+rVV10", "starting_structure": "a calculated one, made by putting other elements into a structure from the Materials Project or the Crystallography Open Database and relaxing it with the learned potential PET-OMat"}, "values": {"sites": {"Ta": {"Vzz_1e21_V_per_m2": -1.71, "asymmetry": 0.0, "isotope": "181Ta", "quadrupole_coupling_size_MHz": 131, "highest_NQR_line_MHz": 28.1}, "C": {"Vzz_1e21_V_per_m2": 0.0}, "Sb": {"Vzz_1e21_V_per_m2": -33.1, "asymmetry": 0.0, "Vzz_axis": "along c", "isotope": "121Sb", "quadrupole_coupling_size_MHz": 434, "highest_NQR_line_MHz": 130}}}, "ground_state": {"method": "r²SCAN+rVV10", "program": "dft", "energy_above_hull_meV_per_atom": 91, "magnetic_order": "none"}, "notes_on_the_results": {"notes": ["By Löwdin's projections, Sb's p orbital along the axis of Vzz holds 1.33 electrons, and the two across it 0.95 each on average. These counts move charge from anions to cations, so they compare only between sites with like neighbours, and to about 0.03 electron. In our tests such counts followed large changes of a gradient, but not always those of about 10%.", "At C, Vzz is under 0.005 in size, and is counted as zero.", "At Ta, a coarser mesh of k-points may change the gradient by up to a quarter, or by 0.04 × 10²¹ V/m² where it is small."]}, "run_times": {"this_property": ["r²SCAN+rVV10 single point with electric field gradients (5 atoms, 5,292 k-points): 11 s on 16 vCPUs (AMD EPYC).", "r²SCAN+rVV10 single point with electric field gradients (5 atoms, 2,000 k-points): 17 s on 4 vCPUs (AMD EPYC).", "r²SCAN+rVV10 single point (5 atoms, 1,024 k-points): 16 s on 4 vCPUs (AMD EPYC).", "Together these used 5.1 vCPU-minutes."]}}